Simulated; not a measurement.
{"formula": "C17H17BrO4", "space_group": "P-1", "property": "spin–orbit splittings at the band edges", "method": {"name": "r²SCAN with spin–orbit coupling", "program": "dft", "known_error": "In our tests on 11 semiconductors with no atom heavier than tellurium, r²SCAN's split-off energies were typically 5% under the measured ones (in Carrier and Wei, arXiv:cond-mat/0403409), while its gaps are usually too narrow, and its spin splittings have had only one test against measurement (Sakano et al., arXiv:1205.3005)."}, "notes": ["The bands, and so the gap, were made self-consistent with spin–orbit coupling, with no atom moved.", "The crystal has an inversion, which with time reversal keeps every level twofold, so no band's spins are split.", "Coordinates of k are in the reciprocal axes of the conventional cell.", "The remaining notes are on the crystal's structure and ground state.", "In a crystal of molecules, the gap in r²SCAN+rVV10 was typically 35 to 45% narrower than by G₀W₀ in our tests."], "values": {"r²SCAN_gap_without_the_coupling_eV": 3.02, "r²SCAN_gap_with_the_coupling_eV": 3.02, "valence_top_at": "near k = (0.5, 0.33, 0.17)", "conduction_bottom_at": "near k = (0.33, 0.08, 0.5)", "valence_spin_splitting_meV": 0, "valence_spin_splitting_coefficient_α_eV_Å": 0, "conduction_spin_splitting_meV": 0, "conduction_spin_splitting_coefficient_α_eV_Å": 0}, "structure": {"cell": {"a": 6.042, "b": 9.209, "c": 14.539, "alpha": 78.69, "beta": 78.49, "gamma": 82.18}, "sites": [["C", "2i", 0.0358, 0.017, 0.3599], ["C", "2i", 0.0725, 0.4414, 0.1685], ["C", "2i", 0.0647, 0.769, 0.4523], ["C", "2i", 0.0685, 0.9834, 0.2586], ["C", "2i", 0.0814, 0.5082, 0.2451], ["C", "2i", 0.1036, 0.4118, 0.6], ["C", "2i", 0.105, 0.4865, 0.6809], ["C", "2i", 0.116, 0.0968, 0.8636], ["C", "2i", 0.1268, 0.6168, 0.8334], ["C", "2i", 0.1521, 0.0451, 0.7672], ["C", "2i", 0.2609, 0.0447, 0.3807], ["C", "2i", 0.3052, 0.784, 0.454], ["C", "2i", 0.3002, 0.5509, 0.6827], ["C", "2i", 0.3123, 0.6162, 0.7596], ["C", "2i", 0.3371, 0.0965, 0.8949], ["C", "2i", 0.3923, 0.9147, 0.4259], ["C", "2i", 0.4253, 0.2167, 0.9035], ["H", "2i", 0.0213, 0.2869, 0.4791], ["H", "2i", 0.008, 0.0222, 0.9166], ["H", "2i", 0.0256, 0.2087, 0.8581], ["H", "2i", 0.0843, 0.8837, 0.6337], ["H", "2i", 0.1381, 0.0796, 0.2097], ["H", "2i", 0.1962, 0.8882, 0.2509], ["H", "2i", 0.2157, 0.4365, 0.1107], ["H", "2i", 0.2332, 0.5567, 0.2475], ["H", "2i", 0.2342, 0.1302, 0.7127], ["H", "2i", 0.2707, 0.9438, 0.7677], ["H", "2i", 0.3355, 0.3271, 0.8904], ["H", "2i", 0.405, 0.6836, 0.481], ["H", "2i", 0.4444, 0.5472, 0.625], ["H", "2i", 0.4333, -0.0121, 0.9087], ["H", "2i", 0.4102, 0.7918, 0.0756], ["H", "2i", 0.4633, 0.6659, 0.7612], ["H", "2i", 0.4357, 0.0736, 0.5677], ["O", "2i", 0.0675, 0.6755, 0.3821], ["O", "2i", 0.0677, 0.0976, 0.5687], ["O", "2i", 0.2413, 0.4252, 0.5264], ["O", "2i", 0.3331, 0.1663, 0.3534], ["Br", "2i", 0.1499, 0.6947, 0.9421]], "relaxed_in": "r²SCAN+rVV10", "starting_structure": "a measured one from the Crystallography Open Database"}, "ground_state": {"method": "r²SCAN+rVV10", "program": "dft", "energy_above_hull_meV_per_atom": 238, "magnetic_order": "none"}, "notes_on_the_results": {"notes": ["Without the coupling, neither edge is a threefold level that lies clear of the other bands, so no split-off energy is given."]}, "run_times": {"this_property": ["r²SCAN single point, 2 runs (78 atoms): 7 s (16 k-points) and 42 s (60 k-points) on 16 vCPUs.", "r²SCAN single point with band energies, 3 runs (78 atoms, 16 k-points): from 27 s (bands at 15 k-points) to 83 s (bands at 90 k-points) on 16 vCPUs, summing to 2.3 min.", "r²SCAN+SOC single point with band energies (78 atoms, 16 k-points, with a search for the band edges over many further k-points): 42 s on 16 vCPUs (Intel Xeon).", "Together these used 61 vCPU-minutes."]}}